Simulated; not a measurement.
{"formula": "Ca2NiWO6", "space_group": "P2_1/c", "property": "magnetic ordering temperature, exchange couplings and magnons", "method": {"name": "r²SCAN+U (U = 2.4 eV on Ni and 3 eV on W) fit to collinear orders' energies, with a classical Monte Carlo", "program": "The DFT code and UppASD 6.0.2", "known_error": "On oxides and fluorides with a U it was mostly too low, and came within a quarter of the measured ordering temperature for 7 of 9 in our first test but only 1 of 11 in a second, where it gave 0.1 to 2 times the measured one, and it was far too high for a ferromagnetic iodide."}, "notes": ["The couplings are from the energies of collinear orders, with the relaxed crystal held. 18 runs were made, in cells of up to 40 atoms. The k-meshes have 18 to 36 points.", "The magnons are from linear spin-wave theory without anisotropy.", "The Curie–Weiss temperature is much rougher than an ordering temperature, and can have the wrong sign where couplings compete.", "A coupling's neighbours are the number of such pairs that an atom of its first site has, on average.", "With the same couplings, quantum spins S would have mean-field and Curie–Weiss temperatures (S + 1)/S times as large as these classical ones.", "With a U the couplings and magnons may still be too strong. Classical spins order too low, which can hide that in the temperature.", "The values leave out spin–orbit coupling.", "The remaining notes are on the crystal's structure and ground state.", "In our tests on oxides of divalent Mn or Ni, the gap in r²SCAN with a U was mostly too narrow, by up to 1.8 eV.", "r²SCAN+U can choose the wrong magnetic order, or give one to a crystal that really has none."], "structure": {"cell": {"a": 5.388, "b": 5.553, "c": 9.351, "beta": 124.8}, "sites": [["Ca", "4e", 0.2348, 0.0535, 0.7476], ["Ni", "2a", 0, 0, 0], ["W", "2d", 0.5, 0, 0.5], ["O", "4e", 0.1682, 0.1942, 0.4559], ["O", "4e", 0.2598, 0.7156, 0.4504], ["O", "4e", 0.3498, 0.0279, 0.2591]], "relaxed_in": "r²SCAN+U (U = 2.4 eV on Ni and 3 eV on W)", "starting_structure": "a measured one from the Crystallography Open Database"}, "values": {"neel_temperature_K": 24, "mean_field_temperature_K": 37, "curie_weiss_temperature_K": -42, "model_keeps_the_order": true, "magnon_bandwidth_meV": 10, "fastest_magnon_speed_km_per_s": 6.8, "mean_spins_with_what_they_induce_μB": {"Ni": 2.0}, "chief_couplings": [{"pair": "Ni–Ni", "distance_Å": 5.39, "neighbours": 2, "spins": "opposed", "J_meV": -0.24}, {"pair": "Ni–Ni", "distance_Å": 5.44, "neighbours": 4, "spins": "opposed", "J_meV": -0.2}, {"pair": "Ni–Ni", "distance_Å": 5.46, "neighbours": 4, "spins": "parallel", "J_meV": -0.15}, {"pair": "Ni–Ni", "distance_Å": 5.55, "neighbours": 2, "spins": "parallel", "J_meV": 0.01}, {"pair": "Ni–Ni", "distance_Å": 7.68, "neighbours": 2, "spins": "opposed", "J_meV": -1.48}, {"pair": "Ni–Ni", "distance_Å": 7.74, "neighbours": 2, "spins": "opposed", "J_meV": -3.0}]}, "measured": ["The measured magnetic order is antiferromagnetic, by magnetic susceptibility, on a polycrystal, at low temperature (Lopez et al., Physica B: Condensed Matter, 2007).", "The measured Néel temperature is 52.5 K, by magnetic susceptibility, on a polycrystal (Lopez et al., Physica B: Condensed Matter, 2007).", "A real order can be non-collinear, or repeat over a longer distance than any of the few arrangements that are calculated."], "ground_state": {"method": "r²SCAN+U", "program": "dft", "energy_above_hull_meV_per_atom": 0, "magnetic_order": "antiferromagnetic"}, "notes_on_the_results": {"notes": ["They are fitted to E = −Σ J e·e over pairs of unit vectors, so a positive J favours parallel spins. There are 7 couplings, out to 9.4 Å, which take in those of longer bonds. Of the couplings, 1 is too small to tell from none, and taken as none. The fit has no separate term for one bond within that reach. The fit misses the energies by 0.01 meV per spin, where those energies span 10 meV per spin.", "All of one atom's couplings add up to: Ni +9.64 meV. In such a sum each counts as positive where it favours this order. In the model, parallel spins lie 10 meV per spin above this order, with the structure held.", "In the model this order is stable against every small turn, so no spiral, canting or other order lies lower."]}, "run_times": {"this_property": ["r²SCAN+U single point, 17 runs (spin-polarised): from 11 s (20 atoms, 36 k-points) to 69 s (40 atoms, 24 k-points) on 16 vCPUs, summing to 9.9 min.", "r²SCAN+U single point (20 atoms, 36 k-points, spin-polarised): 32 s on 4 vCPUs (AMD EPYC).", "UppASD, classical Heisenberg Monte Carlo temperature scan with the model's ground state and spin waves (4 spins and 32 couplings per cell, supercells of some thousands of spins): 15 s on 16 vCPUs (Intel Xeon).", "Together these used 2.8 vCPU-hours."]}}